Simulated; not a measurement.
{"conductor": "Pd2Si (Fe2P type)", "space_group": "P-62m (189)", "shape": "a free-standing (0001) film with both faces ending in Pd and Si that, as cut, lies 1.75 Å above the next layer, of Pd and Si", "atoms_in_the_bare_cut's_repeat": "Pd9Si5", "nominal_thickness_nm_at_r²SCAN's_lattice": 0.55, "series": ["The (0001) films of Pd2Si (Fe2P type) with both faces ending in Pd and Si that, as cut, lies 1.75 Å above the next layer, of Pd and Si"], "about": "The ballistic conductance counts the channels that are open along the current, with the atoms at rest. It's the most that this perfect periodic structure could pass, with ideal contacts, and isn't a resistivity: a real line conducts far less once it's longer than a mean free path, and roughness can scatter its surface's states most.", "method": "Plane-wave PAW DFT in VASP, in r²SCAN, PBEsol, RPBE and PBEsol+SOC, at 450 eV, with the datasets Si and Pd, about 15 Å of vacuum and no dipole correction. The structure is r²SCAN's, and in PBEsol and RPBE it's scaled evenly to that method's own bulk volume, without being relaxed again. PBEsol+SOC adds spin–orbit coupling to PBEsol's converged potential, without further self-consistency. The self-consistent run, which gives the work function, has a Gaussian smearing of 0.06 eV, and k-points that span 60 Å or more. In its fixed potential we took the bands and their slopes at 162 k-points in r²SCAN, on a mesh that is 2 times as fine near the Fermi level. Our own script then continued each level linearly across its cell of that mesh, found the chemical potential at 300 K, and averaged the number of open channels over the electrons' energies. The bulk's values are calculated likewise, along the same direction. The nominal thickness is that of a layer that holds the conductor's atoms at the bulk's mean volume for an atom. The excess energy is at 0 K, over as much of the bulk crystal as its atoms make, with the rest as diamond Si. That is a lower bound, as the conductor may form a richer compound before it can stand beside that element. 1 fΩ m² is 10⁻¹⁵ Ω m², and one quantum is 77.5 µS.", "structure_found_by": "It's a flat cut through the crystal. It keeps r²SCAN's bulk lattice along its plane, in the shortest repeat. PBEsol relaxed all its atoms, both as cut and from a shaken start with no symmetry. The shaken one ended no lower, to within 6 meV, so r²SCAN then relaxed the other. Longer repeats and other packings weren't searched, so it needn't be the lowest form, and a real film might reconstruct or break up. r²SCAN's relaxation has 0.1 eV of smearing, and k-points that span 40 Å or more. With those it also tried a start with parallel moments and one with mixed signs. No moment of 0.1 μB stayed that lowers the cell by 3 meV, so the final runs start with no spin.", "tests": "Our sums gave free electrons' exact conductance within 1% in one, two and three dimensions, but they can miscount at a node or a small gap, usually upwards, unless the mesh there is very fine. Several metals' bulk conductances are within about 1% of those that a second code, our DFT code, gave by another method, and CoSi's and CuAl2's within 3%. A finer mesh moved most tested bulks' by at most about 1%. In seven films, of Cu, Ru, Mo, NiAl, MoP, CoSi and NbAs, a cutoff of 600 eV, 5 Å more vacuum, denser k-points or a finer mesh for the bands moved r²SCAN's conductance by at most 1.1%, its excess energy by 0.4% and its work function by 0.03 eV (0.7%). ", "lab_check": "The conductance hasn't been checked against measurements. The work functions missed our check, on 24 clean faces of ten elements, in films of 1.5 nm or more, against Derry, Kern and Worth's recommended values (as arXiv:1902.07811 quotes them). On average r²SCAN's were 0.28 eV (5.9%) off, PBEsol's 0.20 eV (4.2%) and RPBE's 0.41 eV (8.7%), mostly too low, where our mark was 5%. Their changes between faces were 38 to 43% off, against a mark of 35%, though about 89% had the right sign.", "results": {"r²SCAN": {"ballistic_conductance_along": {"[11-20]": {"in_quanta_of_2e2_over_h_per_nm_of_width": 5.82, "per_area_of_the_cross_section_per_fOhm_m2": 0.827, "the_bulk's_per_fOhm_m2": 0.357, "over_the_bulk's": 2.31, "quanta_with_the_chemical_potential_shifted_by_eV": {"-0.2": 2.6, "-0.1": 3.35, "+0.1": 7.25, "+0.2": 6.14}, "conductivity_over_the_bulk's_if_all_states_had_one_lifetime": 1.48}, "[1-100]": {"in_quanta_of_2e2_over_h_per_nm_of_width": 5.54, "per_area_of_the_cross_section_per_fOhm_m2": 0.787, "the_bulk's_per_fOhm_m2": 0.351, "over_the_bulk's": 2.25, "quanta_with_the_chemical_potential_shifted_by_eV": {"-0.2": 2.52, "-0.1": 3.2, "+0.1": 6.96, "+0.2": 5.88}, "conductivity_over_the_bulk's_if_all_states_had_one_lifetime": 1.48}}, "density_of_states_at_the_chemical_potential_per_eV_and_atom_of_the_conductor": 0.773, "the_bulk's_density_of_states": 0.192, "work_function_eV": 4.55, "excess_energy_eV_per_atom": 0.487, "excess_energy_per_nominal_surface_J_m2": 1.5}, "PBEsol": {"lengths_scaled_by": 0.9935, "ballistic_conductance_along": {"[11-20]": {"in_quanta_of_2e2_over_h_per_nm_of_width": 5.94, "per_area_of_the_cross_section_per_fOhm_m2": 0.85, "the_bulk's_per_fOhm_m2": 0.353, "over_the_bulk's": 2.41, "quanta_with_the_chemical_potential_shifted_by_eV": {"-0.2": 2.54, "-0.1": 3.36, "+0.1": 7.35, "+0.2": 6.39}, "conductivity_over_the_bulk's_if_all_states_had_one_lifetime": 1.61}, "[1-100]": {"in_quanta_of_2e2_over_h_per_nm_of_width": 5.72, "per_area_of_the_cross_section_per_fOhm_m2": 0.818, "the_bulk's_per_fOhm_m2": 0.345, "over_the_bulk's": 2.37, "quanta_with_the_chemical_potential_shifted_by_eV": {"-0.2": 2.47, "-0.1": 3.22, "+0.1": 7.13, "+0.2": 6.14}, "conductivity_over_the_bulk's_if_all_states_had_one_lifetime": 1.61}}, "density_of_states_at_the_chemical_potential_per_eV_and_atom_of_the_conductor": 0.811, "the_bulk's_density_of_states": 0.198, "work_function_eV": 4.62, "excess_energy_eV_per_atom": 0.526, "excess_energy_per_nominal_surface_J_m2": 1.65}, "RPBE": {"lengths_scaled_by": 1.0131, "ballistic_conductance_along": {"[11-20]": {"in_quanta_of_2e2_over_h_per_nm_of_width": 5.76, "per_area_of_the_cross_section_per_fOhm_m2": 0.808, "the_bulk's_per_fOhm_m2": 0.359, "over_the_bulk's": 2.25, "quanta_with_the_chemical_potential_shifted_by_eV": {"-0.2": 2.66, "-0.1": 3.22, "+0.1": 7.21, "+0.2": 6.27}, "conductivity_over_the_bulk's_if_all_states_had_one_lifetime": 1.47}, "[1-100]": {"in_quanta_of_2e2_over_h_per_nm_of_width": 5.5, "per_area_of_the_cross_section_per_fOhm_m2": 0.771, "the_bulk's_per_fOhm_m2": 0.355, "over_the_bulk's": 2.18, "quanta_with_the_chemical_potential_shifted_by_eV": {"-0.2": 2.58, "-0.1": 3.11, "+0.1": 6.95, "+0.2": 5.99}, "conductivity_over_the_bulk's_if_all_states_had_one_lifetime": 1.47}}, "density_of_states_at_the_chemical_potential_per_eV_and_atom_of_the_conductor": 0.816, "the_bulk's_density_of_states": 0.212, "work_function_eV": 4.39, "excess_energy_eV_per_atom": 0.381, "excess_energy_per_nominal_surface_J_m2": 1.15}, "PBEsol+SOC": {"lengths_scaled_by": 0.9935, "ballistic_conductance_along": {"[11-20]": {"in_quanta_of_2e2_over_h_per_nm_of_width": 5.42, "per_area_of_the_cross_section_per_fOhm_m2": 0.775, "the_bulk's_per_fOhm_m2": 0.35, "over_the_bulk's": 2.22, "quanta_with_the_chemical_potential_shifted_by_eV": {"-0.2": 2.53, "-0.1": 3.26, "+0.1": 6.68, "+0.2": 5.8}, "conductivity_over_the_bulk's_if_all_states_had_one_lifetime": 1.34}, "[1-100]": {"in_quanta_of_2e2_over_h_per_nm_of_width": 5.22, "per_area_of_the_cross_section_per_fOhm_m2": 0.746, "the_bulk's_per_fOhm_m2": 0.342, "over_the_bulk's": 2.18, "quanta_with_the_chemical_potential_shifted_by_eV": {"-0.2": 2.47, "-0.1": 3.13, "+0.1": 6.62, "+0.2": 5.71}, "conductivity_over_the_bulk's_if_all_states_had_one_lifetime": 1.34}}, "density_of_states_at_the_chemical_potential_per_eV_and_atom_of_the_conductor": 0.773, "the_bulk's_density_of_states": 0.199}}, "agreement_on_the_conductance_per_area": {"[11-20]": {"range_across_methods_as_percent_of_their_mean": 9, "it_is": "above the bulk's in every method"}, "[1-100]": {"range_across_methods_as_percent_of_their_mean": 9, "it_is": "above the bulk's in every method"}}, "inside_the_film": {"about": "In r²SCAN. The shares of the conductance along [11-20] weigh each state by its projections on the atoms' spheres, which favour d orbitals.", "layers": 3, "spacings_of_the_top_layers_in_the_bulk_and_here_A": [[1.752, 1.653], [1.752, 1.653]], "percent_of_the_conductance_by_layer_from_the_top": [["Pd3Si2", 34.1], ["Pd3Si", 31.7], ["Pd3Si2", 34.1]]}, "structure_in_r²SCAN": {"repeat_A": [[6.4791, 0.0, 0.0], [3.2395, 5.6111, 0.0]], "currents'_directions": {"[11-20]": [1.0, 0.0, 0.0], "[1-100]": [0.0, -1.0, 0.0]}, "atoms_A": [["Pd", 11.486, 5.611, 7.528], ["Pd", 8.835, 4.08, 7.528], ["Pd", 8.835, 7.142, 7.528], ["Si", 6.479, 3.741, 7.699], ["Si", 3.24, 1.87, 7.699], ["Pd", 7.214, 5.611, 9.25], ["Pd", 7.731, 2.169, 9.25], ["Pd", 4.492, 3.442, 9.25], ["Si", 9.719, 5.611, 9.25], ["Pd", 11.486, 5.611, 10.972], ["Pd", 8.835, 4.08, 10.972], ["Pd", 8.835, 7.142, 10.972], ["Si", 6.479, 3.741, 10.801], ["Si", 3.24, 1.87, 10.801]]}, "run_times": ["r²SCAN relaxation of a bulk crystal, in VASP, 4 runs (2 to 9 atoms): 14 to 179 s each on 16 vCPUs (AMD EPYC, Intel Xeon).", "r²SCAN bands of a bulk crystal, in VASP (9 atoms): 724 s on 32 vCPUs (AMD EPYC).", "PBEsol relaxation of a bulk crystal, in VASP, 4 runs (2 to 9 atoms): 5 to 246 s each on 16 vCPUs (AMD EPYC, Intel Xeon).", "PBEsol bands of a bulk crystal, in VASP (9 atoms): 239 s on 32 vCPUs (AMD EPYC).", "RPBE relaxation of a bulk crystal, in VASP, 4 runs (2 to 9 atoms): 10 to 162 s each on 16 vCPUs (AMD EPYC, Intel Xeon).", "RPBE bands of a bulk crystal, in VASP (9 atoms): 246 s on 32 vCPUs (AMD EPYC).", "PBEsol bands with spin–orbit coupling of a bulk crystal, in VASP (9 atoms): 772 s on 32 vCPUs (AMD EPYC).", "PBEsol relaxation of a film, in VASP, 2 runs (14 atoms): 294 to 532 s each on 16 vCPUs (AMD EPYC).", "r²SCAN relaxation of a film, in VASP (14 atoms): 459 s on 16 vCPUs (Intel Xeon).", "r²SCAN single point of a film, in VASP, 2 runs (14 atoms): 681 to 1,427 s each on 16 vCPUs (Intel Xeon).", "r²SCAN bands of a film, in VASP (14 atoms): 3,914 s on 16 vCPUs (AMD EPYC).", "r²SCAN single point of a bulk crystal, in VASP, 2 runs (2 to 9 atoms): 27 to 201 s each on 16 vCPUs (AMD EPYC).", "PBEsol bands of a film, in VASP (14 atoms): 2,015 s on 16 vCPUs (AMD EPYC).", "PBEsol single point of a bulk crystal, in VASP, 2 runs (2 to 9 atoms): 9 to 48 s each on 16 vCPUs (Intel Xeon).", "RPBE bands of a film, in VASP (14 atoms): 2,441 s on 16 vCPUs (Intel Xeon).", "RPBE single point of a bulk crystal, in VASP, 2 runs (2 to 9 atoms): 9 to 74 s each on 16 vCPUs (AMD EPYC, Intel Xeon).", "PBEsol bands with spin–orbit coupling of a film, in VASP (14 atoms): 6,497 s on 16 vCPUs (Intel Xeon)."]}